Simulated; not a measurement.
{"formula": "SrBiO2I", "space_group": "Cmcm", "property": "refractive index and optical absorption", "method": {"name": "r²SCAN with spin–orbit coupling, by independent particles, with the shift that would give HSE06's gap without the coupling, and without excitons, local fields or phonons", "program": "dft", "known_error": "In our tests it missed 15 measured gaps of compounds of Tl, Pb or Bi by 0.4 eV on average, mostly too low, and eight refractive indices were 4% too high."}, "notes": ["Each transition is smeared by 0.1 eV, which limits how well an onset is placed.", "The remaining notes are on the crystal's structure and ground state.", "With spin–orbit coupling a gap in r²SCAN is usually too narrow, so it needn't be nearer the real one than the gap without."], "values": {"refractive_index_at_long_wavelengths": 2.15, "electronic_permittivity": 4.61, "refractive_index_at_589_nm": 2.23, "refractive_index_at_589_nm_by_polarisation": {"along a": 2.26, "along b": 2.15, "along c": 2.28}, "birefringence_at_long_wavelengths": 0.121, "birefringence_at_589_nm": 0.135, "abbe_number": 19, "onset_of_direct_absorption_at_1_per_μm_eV": 3.92, "onset_above_band_gap_eV": 0.25, "onset_of_direct_absorption_at_10_per_μm_eV": 4.4, "direct_absorption_at_589_nm_per_μm": 0, "efficiency_of_an_ideal_solar_cell_0.5_μm_thick_by_direct_absorption_percent": 0.1}, "structure": {"cell": {"a": 5.906, "b": 13.7, "c": 5.765}, "sites": [["Sr", "4c", 0, 0.093, 0.25], ["Bi", "4c", 0, 0.427, 0.25], ["O", "8e", 0.27, 0, 0], ["I", "4c", 0, 0.7558, 0.25]], "relaxed_in": "r²SCAN", "starting_structure": "a measured one from the Crystallography Open Database"}, "ground_state": {"method": "r²SCAN", "program": "dft", "energy_above_hull_meV_per_atom": 0, "magnetic_order": "none"}, "notes_on_the_results": {"notes": ["Every transition is moved up by 0.51 eV, which without the coupling would make the least direct gap 4.27 eV, as in HSE06. The coupling narrows r²SCAN's least direct gap by 0.41 eV, to 3.35 eV, which the shift makes 3.86 eV. It narrows r²SCAN's band gap by 0.20 eV, and the same change turns the 3.87 eV in HSE06 into 3.67 eV.", "Some polarisation reaches 1 per μm at 3.89 eV, and at 3.99 eV all of them do, a spread of 0.10 eV. By axis, it is first reached at 3.89 eV along a, 3.93 eV along b and 3.99 eV along c.", "Up to 11 eV, the mean ε₂, smoothed, has a peak of 6.3 at 6.8 eV.", "Without the coupling, by the same functional and shift, absorption would reach 1 per μm at 4.35 eV, which is 0.48 eV above its band gap of 3.87 eV; the spread between polarisations would be 0.36 eV; the index at 589 nm would be 2.20; the Abbe number would be 21.6; a film's efficiency would be 0.0%.", "The remaining notes are on the crystal's structure and ground state.", "Without spin–orbit coupling, a wide gap in r²SCAN of an oxide of Bi is typically within about 10% of the measured edge of absorption."]}, "run_times": {"this_property": ["HSE06 single point with band energies (10 atoms, 36 k-points, bands at 5 k-points): 18 s on 16 vCPUs (AMD EPYC).", "r²SCAN+SOC single point with band energies (10 atoms, 36 k-points, with a search for the band edges over many further k-points): 11 s on 16 vCPUs (AMD EPYC).", "r²SCAN+SOC single point with independent-particle optics (10 atoms, 75 k-points, 4,800-point k-mesh for the optics, 108 empty bands): 27 min on 32 vCPUs (AMD EPYC).", "r²SCAN single point with independent-particle optics (10 atoms, 75 k-points, 4,800-point k-mesh for the optics, 54 empty bands): 2.1 min on 16 vCPUs (AMD EPYC).", "r²SCAN single point with independent-particle optics (10 atoms, 80 k-points, 54 empty bands): 3.0 min on 4 vCPUs (AMD EPYC).", "Together these used 15 vCPU-hours."]}}